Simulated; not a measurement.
{"formula": "Ba2SiSe2S2", "space_group": "P2_1/m", "property": "band gap", "method": {"name": "HSE06, without phonons or spin–orbit coupling, but for the values that name the coupling", "program": "dft", "known_error": "In our tests on 150 semiconductors to which it gave 1 to 4 eV, HSE06 missed the measured gap by 0.3 eV on average, and was up to about 1 eV too narrow in ionic ones."}, "notes": ["Coordinates of k are in the reciprocal axes of the conventional cell."], "values": {"band_gap_eV": 3.71, "gap_type": "indirect", "valence_top_at": "Γ", "conduction_bottom_at": "zone-boundary point k = (0.5, 0, 0)", "least_direct_gap_eV": 3.82, "least_direct_gap_at": "Γ", "band_gap_with_spin_orbit_eV": 3.67}, "structure": {"cell": {"a": 6.851, "b": 6.801, "c": 9.001, "beta": 108.96}, "sites": [["Ba", "2e", 0.208, 0.25, 0.0418], ["Ba", "2e", 0.2745, 0.25, 0.5724], ["Si", "2e", 0.8013, 0.25, 0.2127], ["Se", "2e", 0.5938, 0.25, 0.3654], ["Se", "2e", 0.6426, 0.25, 0.9467], ["S", "4f", 0.0025, 0.502, 0.7304]], "relaxed_in": "r²SCAN+rVV10", "starting_structure": "a calculated one from the Open Quantum Materials Database"}, "ground_state": {"method": "r²SCAN+rVV10", "program": "dft", "energy_above_hull_meV_per_atom": 0, "band_gap_eV": 3.15, "magnetic_order": "none"}, "notes_on_the_results": {"notes": ["The gap with spin–orbit coupling is HSE06's, less the 0.04 eV that the coupling takes from the gap in r²SCAN on this structure."]}, "run_times": {"this_property": ["HSE06 single point with band energies (14 atoms, 18 k-points, bands at 8 k-points): 24 s on 16 vCPUs (AMD EPYC).", "r²SCAN single point, 2 runs (14 atoms): 11 s (24 k-points) and 19 s (96 k-points) on 4 vCPUs (AMD EPYC).", "r²SCAN single point with band energies (14 atoms, 24 k-points, bands at 85 k-points): 15 s on 16 vCPUs (AMD EPYC).", "r²SCAN single point with band energies, 2 runs (14 atoms, 24 k-points): 14 s (bands at 10 k-points) and 29 s (bands at 31 k-points) on 4 vCPUs (AMD EPYC).", "r²SCAN+SOC single point with band energies (14 atoms, 24 k-points, with a search for the band edges over many further k-points): 24 s on 16 vCPUs (AMD EPYC).", "Together these used 22 vCPU-minutes.", "Of these, the runs added for a study of the band edges with spin–orbit coupling (methods run: r²SCAN, r²SCAN+SOC) used 15 vCPU-minutes.", "A calculation may also rest on runs that weren't added for it."]}}